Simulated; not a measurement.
{"formula": "GaTe", "space_group": "C2/m", "property": "the optical frequencies, with the atoms that move in each", "method": {"name": "lattice dynamics at Γ, starting from the crystal as relaxed in LAK", "program": "VASP 6.6.1", "run_in": "LAK", "as_run": ["VASP calculated the vibrations at Γ from displacements in LAK, for the relaxed crystal."], "in_general": "The harmonic frequencies at the zone centre of the primitive cell are calculated in the ground state's own method and magnetic order, for a metal or an insulator. They leave out the longitudinal shift, anharmonicity and the rest of the zone, so they can't show that a crystal is stable. Against 15 or more crystals' measurements, r²SCAN's and HSE06's highest frequency was typically 2 or 3% off, more if soft. Our DFT code gives the force constants, or VASP the forces on displaced atoms, from which our own scripts take them. The scripts impose the crystal's symmetry and the acoustic sum rule, and find the modes."}, "notes": ["VASP calculated the vibrations at Γ from displacements in LAK, for the relaxed crystal."], "values": {"lowest_optical_vibration_at_Γ_in_cm⁻¹": 41, "highest_vibration_at_Γ_without_the_longitudinal_shift_in_cm⁻¹": 271}, "structure": {"cell": {"a": 18.285, "b": 4.183, "c": 10.956, "beta": 106.08}, "sites": [["Ga", "4i", 0.0627, 0, 0.0814], ["Ga", "4i", 0.2627, 0, 0.6977], ["Ga", "4i", 0.3643, 0, 0.5887], ["Te", "4i", 0.0414, 0, 0.3207], ["Te", "4i", 0.3355, 0, 0.3326], ["Te", "4i", 0.3467, 0, 0.9445]], "relaxed_in": "LAK", "starting_structure": "a measured one from the Crystallography Open Database"}, "notes_on_the_results": {"notes": ["Optical vibrations at Γ in cm⁻¹, each with the element that has the largest share of its kinetic energy: 41 (66% Te), 43 (64% Te), 43 (65% Te), 54 (65% Te), 54 (70% Te), 58 (64% Te), 67 (67% Te), 68 (68% Te), 72 (64% Te), 76 (61% Te), 93 (75% Te), 93 (71% Te), 102 (94% Te), 110 (92% Te), 110 (96% Te), 134 (54% Ga), 143 (58% Te), 153 (60% Ga), 158 (68% Ga), 160 (64% Ga), 163 (65% Ga), 165 (65% Ga), 168 (73% Ga), 169 (64% Ga), 170 (65% Ga), 190 (71% Ga), 195 (68% Ga), 201 (76% Ga), 205 (74% Ga), 205 (83% Ga), 256 (96% Ga), 263 (95% Ga), 271 (94% Ga). In a polar crystal these are the transverse frequencies.", "Each element's frequency in cm⁻¹, if one of its atoms moved in every primitive cell, all in step, with the other atoms held, as a root mean square over sites and directions: Ga 170 and Te 111. The root mean square of all the frequencies at Γ, with the three acoustic ones as zero, is 144 cm⁻¹."]}, "run_times": {"this_calculation": ["VASP, LAK forces in one displaced cell for Γ phonons, 48 runs (12 atoms): from 2.9 min (60 k-points) to 22 min (240 k-points) on 16 vCPUs, summing to 7.2 h."]}}